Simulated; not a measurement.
{"formula": "CaFe2P2", "space_group": "I4/mmm", "property": "shifts of the vibrations at Γ with pressure", "method": {"name": "harmonic modes at Γ, from force constants by displacements in r²SCAN, in cells with 2% less and more volume, with the shape and atoms relaxed, in the same magnetic order", "program": "The DFT code, with our own scripts for the modes and their slopes", "known_error": "In our only test on a metal, Sb, the slope was nearly twice the measured one, while in 14 insulators without moments, half of 62 measured slopes, all under 10 cm⁻¹ per GPa, were met within 0.4."}, "notes": ["A Grüneisen parameter is −d ln ν/d ln V, and a slope is that times the frequency over the bulk modulus, both at zero pressure and 0 K.", "In our tests, two codes' Grüneisen parameters differed by up to 0.15 for lines above 170 cm⁻¹, and mostly by up to 0.4 for those from 90 to 150, and none under 90 was compared. For a line near 90 cm⁻¹ that pressure softens fast, they were −5.9 and −4.4.", "In our tests on 20 non-magnetic metals in r²SCAN, 1.5 times the k-points along each axis changed the highest line's Grüneisen parameter by 3% or less in 18, and by 10 and 14% in the other two.", "The magnetic order lowers the symmetry, and so splits some lines. Their means are given.", "The k-points can move a metal's low modes far: in our tests a denser mesh raised one by half in one metal, and made a large imaginary one real in another.", "The remaining notes are on the crystal's structure and ground state.", "In square sheets of Fe in tetrahedra, r²SCAN gives moments that are too large, and often a gap. Real crystals with such sheets are mostly metals, with smaller moments or, as in FeSe and LiFeAs, no magnetic order.", "r²SCAN can give a metal moments that are too large, or that the real one lacks, and can choose the wrong order."], "caution": "Some of these results are doubtful; see the notes after them.", "structure": {"cell": {"a": 3.79, "c": 11.166}, "sites": [["Ca", "2a", 0, 0, 0], ["Fe", "4d", 0, 0.5, 0.25], ["P", "4e", 0, 0, 0.3601]], "relaxed_in": "r²SCAN", "starting_structure": "a measured one from the Crystallography Open Database"}, "values": {"highest_mode_slope_cm-1_per_GPa": 6.7, "highest_mode_gruneisen_parameter": 0.93, "least_gruneisen_parameter_of_modes_from_50_cm-1": 0.37, "modes": [{"frequency_cm-1": 144, "symmetry": "Eu", "allowed_in": "infrared", "gruneisen_parameter": 3.3, "slope_cm-1_per_GPa": 9.4, "kinetic_energy_and_motion": "Ca 81%, Fe 15%"}, {"frequency_cm-1": 165, "symmetry": "A2u", "allowed_in": "infrared", "gruneisen_parameter": 3.0, "slope_cm-1_per_GPa": 9.7, "kinetic_energy_and_motion": "Ca 81%"}, {"frequency_cm-1": 183, "symmetry": "Eg", "allowed_in": "Raman", "gruneisen_parameter": 1.36, "slope_cm-1_per_GPa": 4.9, "kinetic_energy_and_motion": "Fe 52%, P 48%"}, {"frequency_cm-1": 231, "symmetry": "B1g", "allowed_in": "Raman", "gruneisen_parameter": 0.95, "slope_cm-1_per_GPa": 4.3, "kinetic_energy_and_motion": "Fe 100%"}, {"frequency_cm-1": 290, "symmetry": "A1g", "allowed_in": "Raman", "gruneisen_parameter": 0.57, "slope_cm-1_per_GPa": 3.2, "kinetic_energy_and_motion": "P 100%"}, {"frequency_cm-1": 324, "symmetry": "A2u", "allowed_in": "infrared", "gruneisen_parameter": 0.37, "slope_cm-1_per_GPa": 2.4, "kinetic_energy_and_motion": "P 62%, Fe 38%; stretches Fe–P"}, {"frequency_cm-1": 358, "symmetry": "Eu", "allowed_in": "infrared", "gruneisen_parameter": 1.03, "slope_cm-1_per_GPa": 7.3, "kinetic_energy_and_motion": "P 67%, Fe 32%; stretches Fe–P"}, {"frequency_cm-1": 367, "symmetry": "Eg", "allowed_in": "Raman", "gruneisen_parameter": 0.93, "slope_cm-1_per_GPa": 6.7, "kinetic_energy_and_motion": "P 52%, Fe 48%; stretches Fe–P"}], "bulk_modulus_GPa": 51, "percent_change_of_axes_for_1_percent_of_volume": {"a": 0.1, "c": 0.8}}, "ground_state": {"method": "r²SCAN", "program": "dft", "energy_above_hull_meV_per_atom": 0, "magnetic_order": "antiferromagnetic"}, "notes_on_the_results": {"notes": ["In frozen waves, with the same functional and other k-points, the mode nearest to the one at 183 cm⁻¹ lies at 165, so that frequency is doubtful.", "If it's really a metal, free electrons largely hide the infrared lines.", "A separate calculation of its harmonic spectrum, by frozen waves, found no imaginary mode at its own wavevectors.", "The remaining notes are on the crystal's structure and ground state.", "Its volume ends 8% larger and its cell's c ends 12% longer than in the measured structure from which it began, which is beyond the usual error.", "In its magnetic order, a distortion strains the crystal by up to 1.3%, which is averaged out in the structure that is given."]}, "run_times": {"this_property": ["r²SCAN relaxation in a fixed cell, 8 runs (10 atoms, 640 k-points, spin-polarised): from 15 s (2 steps) to 22 s (3 steps) on 16 vCPUs (AMD EPYC), summing to 2.5 min.", "r²SCAN finite-difference Γ-point phonons with their ground state, 3 runs (10 atoms, 640 k-points, spin-polarised): 8.9 to 11 min each on 16 vCPUs (AMD EPYC), summing to 30 min.", "Together these used 8.7 vCPU-hours."]}}